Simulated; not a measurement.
{"formula": "LuTa7O19", "space_group": "P-6c2", "property": "Raman spectrum", "method": {"name": "harmonic modes at Γ, from force constants, Born charges and Raman tensors by perturbation theory in r²SCAN, with Placzek's formula for a powder's areas at 532 nm and 300 K, off resonance", "program": "The DFT code, with our own scripts for the modes, their symmetries and their areas", "known_error": "In our tests on 40 insulators, half of 110 measured Raman lines were met within 1.4%, and nine in ten within 7%; the line of largest area was the one that is measured strongest in 8 of 10 crystals (whose spectra we took from memory), and no efficiency was set against a measured one."}, "notes": ["Strongest means of largest area. Widths aren't calculated, and a narrow line may stand taller.", "Only a few kinds of bond are examined in naming a mode's motion, so it may also stretch others.", "Polar modes are given at their transverse frequencies, with only the Raman area that is scattered within about 15 cm⁻¹ of those. Their longitudinal and oblique waves scatter at other frequencies, and are left out of the lines, the total and the shares.", "Stability away from Γ wasn't calculated.", "The values leave out spin–orbit coupling.", "The remaining notes are on the crystal's structure and ground state.", "In a wide-gap oxide of Ti, V, Nb, Ta, Mo or W, the gap in r²SCAN is typically 0 to 15% below the measured edge of absorption, by our tests.", "With spin–orbit coupling a gap in r²SCAN is usually too narrow, so it needn't be nearer the real one than the gap without."], "caution": "The crystal's structure or ground state is in some doubt; see the notes after the results.", "values": {"lines_allowed_by_symmetry": 66, "strongest_line_cm-1": 88, "strongest_line_percent_of_area": 25, "strongest_line_efficiency_1e-9_per_cm_per_sr": 290, "total_efficiency_1e-9_per_cm_per_sr": 1200, "lines": [{"frequency_cm-1": 41, "symmetry": "E″", "area_percent_of_strongest": null, "kinetic_energy_and_motion": "Ta 79%"}, {"frequency_cm-1": 47, "symmetry": "E′", "area_percent_of_strongest": null, "kinetic_energy_and_motion": "Ta 86%"}, {"frequency_cm-1": 57, "symmetry": "E″", "area_percent_of_strongest": 1, "kinetic_energy_and_motion": "Ta 93%"}, {"frequency_cm-1": 75, "symmetry": "E″", "area_percent_of_strongest": 5, "kinetic_energy_and_motion": "Lu 53%, Ta 44%"}, {"frequency_cm-1": 83, "symmetry": "E′", "area_percent_of_strongest": 2, "kinetic_energy_and_motion": "Lu 60%, Ta 36%"}, {"frequency_cm-1": 88, "symmetry": "E″", "area_percent_of_strongest": 100, "kinetic_energy_and_motion": "Ta 89%"}, {"frequency_cm-1": 129, "symmetry": "E″", "area_percent_of_strongest": 4, "kinetic_energy_and_motion": "Ta 85%"}, {"frequency_cm-1": 140, "symmetry": "E′", "area_percent_of_strongest": "<1", "kinetic_energy_and_motion": "Ta 58%, Lu 22%, O 20%"}, {"frequency_cm-1": 156, "symmetry": "A1′", "area_percent_of_strongest": "<1", "kinetic_energy_and_motion": "Ta 62%, O 38%"}, {"frequency_cm-1": 159, "symmetry": "E″", "area_percent_of_strongest": 1, "kinetic_energy_and_motion": "Ta 55%, O 31%"}, {"frequency_cm-1": 159, "symmetry": "E′", "area_percent_of_strongest": 35, "kinetic_energy_and_motion": "O 51%, Ta 47%"}, {"frequency_cm-1": 164, "symmetry": "E′", "area_percent_of_strongest": 29, "kinetic_energy_and_motion": "O 54%, Ta 46%"}, {"frequency_cm-1": 171, "symmetry": "E″", "area_percent_of_strongest": "<1", "kinetic_energy_and_motion": "Ta 64%, O 36%"}, {"frequency_cm-1": 171, "symmetry": "A1′", "area_percent_of_strongest": 17, "kinetic_energy_and_motion": "Ta 81%, O 19%"}, {"frequency_cm-1": 176, "symmetry": "E″", "area_percent_of_strongest": 6, "kinetic_energy_and_motion": "Ta 63%, O 35%"}, {"frequency_cm-1": 176, "symmetry": "E′", "area_percent_of_strongest": 2, "kinetic_energy_and_motion": "O 57%, Ta 43%"}, {"frequency_cm-1": 185, "symmetry": "E′", "area_percent_of_strongest": 17, "kinetic_energy_and_motion": "O 61%, Ta 37%"}, {"frequency_cm-1": 186, "symmetry": "A1′", "area_percent_of_strongest": 2, "kinetic_energy_and_motion": "O 94%"}, {"frequency_cm-1": 198, "symmetry": "E′", "area_percent_of_strongest": "<1", "kinetic_energy_and_motion": "O 66%, Ta 34%"}, {"frequency_cm-1": 216, "symmetry": "E″", "area_percent_of_strongest": "<1", "kinetic_energy_and_motion": "O 87%"}, {"frequency_cm-1": 218, "symmetry": "E′", "area_percent_of_strongest": "<1", "kinetic_energy_and_motion": "O 51%, Ta 49%"}, {"frequency_cm-1": 219, "symmetry": "A1′", "area_percent_of_strongest": 19, "kinetic_energy_and_motion": "O 65%, Ta 35%"}, {"frequency_cm-1": 240, "symmetry": "E″", "area_percent_of_strongest": "<1", "kinetic_energy_and_motion": "O 94%"}, {"frequency_cm-1": 245, "symmetry": "A1′", "area_percent_of_strongest": 3, "kinetic_energy_and_motion": "Ta 60%, O 40%"}, {"frequency_cm-1": 259, "symmetry": "E′", "area_percent_of_strongest": "<1", "kinetic_energy_and_motion": "O 53%, Ta 44%"}, {"frequency_cm-1": 271, "symmetry": "E′", "area_percent_of_strongest": "<1", "kinetic_energy_and_motion": "O 63%, Ta 37%"}, {"frequency_cm-1": 278, "symmetry": "E″", "area_percent_of_strongest": "<1", "kinetic_energy_and_motion": "O 84%, Ta 15%"}, {"frequency_cm-1": 294, "symmetry": "E″", "area_percent_of_strongest": "<1", "kinetic_energy_and_motion": "O 65%, Ta 34%"}, {"frequency_cm-1": 297, "symmetry": "E′", "area_percent_of_strongest": "<1", "kinetic_energy_and_motion": "O 80%, Ta 20%"}, {"frequency_cm-1": 314, "symmetry": "E″", "area_percent_of_strongest": 3, "kinetic_energy_and_motion": "O 76%, Ta 24%"}, {"frequency_cm-1": 314, "symmetry": "E′", "area_percent_of_strongest": 22, "kinetic_energy_and_motion": "O 89%"}, {"frequency_cm-1": 315, "symmetry": "A1′", "area_percent_of_strongest": 4, "kinetic_energy_and_motion": "O 81%, Ta 19%"}, {"frequency_cm-1": 325, "symmetry": "E′", "area_percent_of_strongest": 11, "kinetic_energy_and_motion": "O 86%"}, {"frequency_cm-1": 338, "symmetry": "E″", "area_percent_of_strongest": "<1", "kinetic_energy_and_motion": "O 86%"}, {"frequency_cm-1": 341, "symmetry": "E′", "area_percent_of_strongest": 1, "kinetic_energy_and_motion": "O 90%"}, {"frequency_cm-1": 350, "symmetry": "A1′", "area_percent_of_strongest": 6, "kinetic_energy_and_motion": "O 97%"}, {"frequency_cm-1": 354, "symmetry": "E′", "area_percent_of_strongest": "<1", "kinetic_energy_and_motion": "O 82%, Ta 18%"}, {"frequency_cm-1": 361, "symmetry": "E′", "area_percent_of_strongest": "<1", "kinetic_energy_and_motion": "O 88%"}, {"frequency_cm-1": 372, "symmetry": "E″", "area_percent_of_strongest": 15, "kinetic_energy_and_motion": "O 91%"}, {"frequency_cm-1": 385, "symmetry": "E′", "area_percent_of_strongest": "<1", "kinetic_energy_and_motion": "O 90%"}, {"frequency_cm-1": 395, "symmetry": "E″", "area_percent_of_strongest": "<1", "kinetic_energy_and_motion": "O 95%"}, {"frequency_cm-1": 407, "symmetry": "E′", "area_percent_of_strongest": "<1", "kinetic_energy_and_motion": "O 92%"}, {"frequency_cm-1": 408, "symmetry": "A1′", "area_percent_of_strongest": 2, "kinetic_energy_and_motion": "O 95%"}, {"frequency_cm-1": 432, "symmetry": "A1′", "area_percent_of_strongest": "<1", "kinetic_energy_and_motion": "O 79%, Ta 21%"}, {"frequency_cm-1": 472, "symmetry": "E″", "area_percent_of_strongest": "<1", "kinetic_energy_and_motion": "O 98%; stretches Ta–O"}, {"frequency_cm-1": 481, "symmetry": "A1′", "area_percent_of_strongest": 3, "kinetic_energy_and_motion": "O 96%"}, {"frequency_cm-1": 497, "symmetry": "E″", "area_percent_of_strongest": "<1", "kinetic_energy_and_motion": "O 98%; stretches Ta–O"}, {"frequency_cm-1": 504, "symmetry": "E′", "area_percent_of_strongest": "<1", "kinetic_energy_and_motion": "O 98%; stretches Ta–O"}, {"frequency_cm-1": 511, "symmetry": "E′", "area_percent_of_strongest": 1, "kinetic_energy_and_motion": "O 98%; stretches Ta–O"}, {"frequency_cm-1": 535, "symmetry": "E″", "area_percent_of_strongest": 11, "kinetic_energy_and_motion": "O 99%; stretches Ta–O"}, {"frequency_cm-1": 559, "symmetry": "E′", "area_percent_of_strongest": 2, "kinetic_energy_and_motion": "O 99%; stretches Ta–O"}, {"frequency_cm-1": 570, "symmetry": "A1′", "area_percent_of_strongest": 9, "kinetic_energy_and_motion": "O 97%"}, {"frequency_cm-1": 597, "symmetry": "E″", "area_percent_of_strongest": 16, "kinetic_energy_and_motion": "O 99%; stretches Ta–O"}, {"frequency_cm-1": 636, "symmetry": "E′", "area_percent_of_strongest": 8, "kinetic_energy_and_motion": "O 99%; stretches Ta–O"}, {"frequency_cm-1": 644, "symmetry": "A1′", "area_percent_of_strongest": 1, "kinetic_energy_and_motion": "O 100%; stretches Ta–O"}, {"frequency_cm-1": 664, "symmetry": "E″", "area_percent_of_strongest": "<1", "kinetic_energy_and_motion": "O 99%; stretches Ta–O"}, {"frequency_cm-1": 667, "symmetry": "E″", "area_percent_of_strongest": 2, "kinetic_energy_and_motion": "O 99%; stretches Ta–O"}, {"frequency_cm-1": 690, "symmetry": "E′", "area_percent_of_strongest": 2, "kinetic_energy_and_motion": "O 99%; stretches Ta–O"}, {"frequency_cm-1": 696, "symmetry": "E′", "area_percent_of_strongest": 15, "kinetic_energy_and_motion": "O 99%; stretches Ta–O"}, {"frequency_cm-1": 710, "symmetry": "E″", "area_percent_of_strongest": "<1", "kinetic_energy_and_motion": "O 99%; stretches Ta–O"}, {"frequency_cm-1": 717, "symmetry": "E″", "area_percent_of_strongest": "<1", "kinetic_energy_and_motion": "O 99%; stretches Ta–O"}, {"frequency_cm-1": 850, "symmetry": "A1′", "area_percent_of_strongest": "<1", "kinetic_energy_and_motion": "O 99%; stretches Ta–O"}, {"frequency_cm-1": 891, "symmetry": "E′", "area_percent_of_strongest": 1, "kinetic_energy_and_motion": "O 100%; stretches Ta–O"}, {"frequency_cm-1": 893, "symmetry": "E′", "area_percent_of_strongest": 8, "kinetic_energy_and_motion": "O 100%; stretches Ta–O"}, {"frequency_cm-1": 927, "symmetry": "E″", "area_percent_of_strongest": "<1", "kinetic_energy_and_motion": "O 100%; stretches Ta–O"}, {"frequency_cm-1": 929, "symmetry": "E″", "area_percent_of_strongest": 1, "kinetic_energy_and_motion": "O 100%; stretches Ta–O"}], "optical_modes_by_where_symmetry_allows_them": {"Raman": "13A1′ + 26E″", "infrared": "13A2″", "Raman and infrared": "27E′", "neither Raman nor infrared": "12A1″ + 15A2′"}, "mean_electronic_permittivity": 5.06}, "structure": {"cell": {"a": 6.202, "c": 19.881}, "sites": [["Lu", "2a", 0, 0, 0], ["Ta", "2c", "1/3", "2/3", 0], ["Ta", "12l", 0.0268, 0.333, 0.1556], ["O", "4g", 0, 0, 0.1314], ["O", "4h", "1/3", "2/3", 0.1654], ["O", "6k", 0.0457, 0.2909, 0.25], ["O", "12l", 0.0963, 0.3742, 0.0554], ["O", "12l", 0.4206, 0.0869, 0.6531]], "relaxed_in": "r²SCAN", "starting_structure": "a calculated one from the Materials Project"}, "ground_state": {"method": "r²SCAN", "program": "dft", "energy_above_hull_meV_per_atom": 5, "magnetic_order": "none"}, "notes_on_the_results": {"notes": ["Its lines under 50 cm⁻¹ aren't counted among the strongest, in the shares or in the efficiencies. They lie close to the laser's own line, and their areas go nearly as the inverse square of an unsure frequency. As calculated, and in percent of the strongest line above 50 cm⁻¹, those areas are under 1 at 41 and under 1 at 47 cm⁻¹.", "For the three strongest lines above 50 cm⁻¹, the sites with at least 15% of the kinetic energy are: Ta2 (73%) and Ta1 (16%) in the E″ line at 88 cm⁻¹; Ta2 (47%) and O5 (35%) in the E′ line at 159 cm⁻¹; Ta2 (40%), O5 (35%) and O3 (16%) in the E′ line at 164 cm⁻¹. An element's sites are numbered in the structure's order.", "The remaining notes are on the crystal's structure and ground state.", "The ground state's band edges weren't searched for again with spin–orbit coupling, so its gap with that may be too wide."]}, "run_times": {"this_property": ["r²SCAN DFPT Γ-point phonons, permittivity and Born charges with their ground state (54 atoms, 32 k-points, further k-points of its own for the field's response): 4.8 min on 16 vCPUs (AMD EPYC).", "r²SCAN DFPT Raman tensors and χ⁽²⁾ with their ground state (54 atoms, 9 k-points, further k-points of its own for the field's response): 13 min on 16 vCPUs (Intel Xeon).", "Together these used 4.6 vCPU-hours."]}}